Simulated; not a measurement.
{"formula": "ScRuPdAl", "space_group": "P4mm", "property": "plasma frequency and Fermi velocity", "method": {"name": "r²SCAN", "program": "The DFT code and BoltzTraP2 26.3.1", "known_error": "In our tests on 28 metals, its plasma frequencies missed the measured ones by 13% in the median and were mostly too high, most of all in the magnets Fe and FeSn, at 1.7 and 2.6 times the measured."}, "notes": ["BoltzTraP2 interpolated the bands from 288 irreducible k-points. The sums over the Fermi surface are at 300 K, without spin–orbit coupling. The plasma frequency is Drude's, unscreened. All electrons are taken to have one mean free path λ, which isn't calculated. Correlations that make electrons heavier are left out."], "values": {"plasma_frequency_eV": 3.5, "rms_fermi_velocity_1e5_m_per_s": 5.21, "resistivity_times_mean_free_path_1e-16_ohm_m2": 22.4, "lowest_plasma_frequency_eV": 2.61, "highest_plasma_frequency_eV": 3.87, "resistivity_times_mean_free_path_along_best_axis_1e-16_ohm_m2": 20.3, "resistivity_times_mean_free_path_along_worst_axis_1e-16_ohm_m2": 28.2}, "structure": {"cell": {"a": 3.155, "c": 6.165}, "sites": [["Sc", "1a", 0, 0, 0], ["Ru", "1b", 0.5, 0.5, 0.2549], ["Pd", "1b", 0.5, 0.5, 0.7191], ["Al", "1a", 0, 0, 0.4714]], "relaxed_in": "r²SCAN", "starting_structure": "a calculated one from the Open Quantum Materials Database"}, "ground_state": {"method": "r²SCAN", "program": "dft", "energy_above_hull_meV_per_atom": 45, "magnetic_order": "none"}, "notes_on_the_results": {"notes": ["The plasma frequency is 3.87 eV in the ab plane and 2.61 along c, with a root mean square of 3.50. On their own k-mesh, these sums have 0.27 states per eV and atom at the Fermi level.", "The resistivity times λ is 20.3 × 10⁻¹⁶ Ω m² in the ab plane and 28.2 along c, with a harmonic mean of 22.4.", "The remaining notes are on the crystal's structure and ground state.", "The crystal lies 45 meV per atom above another structure of this formula, one from our own calculations in space group P4/nmm."]}, "run_times": {"this_property": ["r²SCAN single point with band energies, 3 runs (4 atoms, 810 k-points): from 21 s (bands at 126 k-points) to 28 s (bands at 320 k-points) on 4 vCPUs (Intel Xeon), summing to 73 s.", "BoltzTraP2, band interpolation and Boltzmann transport, 2 runs (4 atoms, 4 bands): 8 s (288 irreducible k-points) and 10 s (126 irreducible k-points) on 4 vCPUs (AMD EPYC).", "Together these used 6.1 vCPU-minutes."]}}